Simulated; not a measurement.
{"formula": "VBi", "space_group": "Pmma", "property": "magnetocrystalline anisotropy and orbital moments", "method": {"name": "r²SCAN with spin–orbit coupling, in the projected form, by second variation, summed by tetrahedra, without the spins' canting", "program": "dft", "known_error": "On 20 ferromagnetic metals in our tests, given their measured structures and orders, it had the measured easy direction for 16 and the anisotropy constant within a factor of two for 10, but another order can reverse its sign. r²SCAN has no unique form for spins that can tilt. On 60 random magnets with small cells, in the DFT code but with smearing, older PAW data and coarser k-meshes, the spin–orbit part in its multicollinear form, which we trust less, differed from the projected form's by a median of 21%, and had the other sign for 6."}, "notes": ["In the calculated order, spins are opposed in all of the V1–V2 pairs at 2.63 Å and in none of the V1–V1 pairs at 2.74 Å. An element's sites are numbered as they come in the structure. The real crystal's pattern can be another.", "With so heavy an element, second variation can be a third off a self-consistent result.", "The anisotropy is for 0 K, and includes the dipolar energy. We haven't tested the orbital moments against measurements.", "The remaining notes are on the crystal's structure and ground state.", "r²SCAN+rVV10 can give a metal moments that are too large, or that the real one lacks, and can choose the wrong order."], "caution": "The crystal's structure or ground state is in some doubt; see the notes after the results.", "structure": {"cell": {"a": 5.473, "b": 4.239, "c": 7.902}, "sites": [["V", "2a", 0, 0, 0], ["V", "2f", 0.25, 0.5, 0.0947], ["Bi", "2e", 0.25, 0, 0.3311], ["Bi", "2f", 0.25, 0.5, 0.7514]], "relaxed_in": "r²SCAN+rVV10", "starting_structure": "a calculated one from the Open Quantum Materials Database"}, "values": {"anisotropy_constant_MJ_per_m3": 1.17, "anisotropy_energy_meV_per_magnetic_atom": 0.34, "easy_axis": "c", "hard_axis": "b", "direction_is_clear_of_the_k_point_error": true, "orbital_moments_μB": {"spins along c": {"V1": -0.014, "V2": -0.012}, "spins along a": {"V1": 0.02, "V2": -0.023}}}, "ground_state": {"method": "r²SCAN+rVV10", "program": "dft", "energy_above_hull_meV_per_atom": 84, "magnetic_order": "ferrimagnetic", "kind_of_order_is_decided_in_this_method": false}, "notes_on_the_results": {"notes": ["Spin–orbit coupling is added to the collinear state by second variation. In r²SCAN the spin moments within atomic spheres are V1 −1.16, V2 1.28 μB.", "The easiest direction is c. Spins along a cost 0.336 meV per magnetic atom more, and along b, the hardest, 0.770. The barrier between the first two is K = 1.17 MJ/m³, to within about 0.12 from the k-points and how they are summed.", "In meV per magnetic atom, the energy along a less that along c is made of +0.41 from spin–orbit coupling in second variation with smearing, −0.07 from removing the smearing and +0.00 from the dipolar fields between the atoms (without a sample's shape). Half the change in each element's spin–orbit energy is V +0.01, Bi −0.23. That splits what two elements cause together equally between them, and would add up to the first part if second order were exact. Here the shares add up to −0.22, which is far from it, so they are at best a rough guide to which element causes the anisotropy.", "Orbital moments are means over a site's atoms, projected on orthogonalised (Löwdin) atomic orbitals, in second variation, and positive where parallel to the atom's spin.", "The dipolar part is summed over the spin density of the run without spin–orbit coupling. It leaves out each atom's field on itself, taking an atom to be all the points that lie nearest to it.", "In its projected form, r²SCAN sees the spin density only along the direction that is being tested, so a tilt of the spins away from that direction has no exchange field. Symmetry lets the spins cant when they lie along some of these directions. The projected form leaves out the energy of that canting, which can exceed the whole anisotropy, and reverse its sign.", "By the DFT code's own check, second variation's spin–orbit part may be off even in sign, through terms of higher order in the coupling or too coarse a k-mesh.", "The finest k-mesh has 8,505 points. The directions' energies are summed on it by tetrahedra, which have no smearing but converge more slowly with the k-mesh. The density, the spin and orbital moments and the elements' shares have a Gaussian smearing of 0.1 eV. The PAW data and the cutoff, of 429 eV, are the defaults of the DFT code.", "The remaining notes are on the crystal's structure and ground state.", "Another structure of this formula, one built by analogy with a form of VP, in space group Cmcm, lies 24 meV per atom below the crystal."]}, "run_times": {"this_property": ["r²SCAN single point (8 atoms, 315 k-points, spin-polarised): 30 s on 4 vCPUs (Intel Xeon).", "NumPy and SciPy, dipolar sum over the spin density: 4 s on 4 vCPUs (Intel Xeon).", "r²SCAN single point with force-theorem magnetic anisotropy, continued from the converged state, 2 runs (8 atoms, 315 k-points, spin-polarised): 3.9 min (2,520-point k-mesh for the non-self-consistent bands) and 8.6 min (8,505-point k-mesh for the non-self-consistent bands) on 4 vCPUs (Intel Xeon).", "Together these used 52 vCPU-minutes."]}}